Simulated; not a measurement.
{"subject": "Diffusion of Pt along the coincidence interface of Mo(110) with Ti-terminated TiN(111)", "series": ["Solutes and the host's own atoms diffusing along the coincidence interface of Mo(110) with Ti-terminated TiN(111), in which the moving element changes", "Diffusion of Pt along interfaces of Mo (bcc), in which the liner or cap changes"], "method": "Plane-wave PAW r²SCAN, at a cutoff of 570 eV, with no spin–orbit coupling, zero-point energy, tunnelling or entropy. The periodic cell has 175 sites and one defect, 7.7 Å from its images. Its size is fixed, as are the atoms at its second interface, 13.5 Å away through the Mo and 9.6 Å on the other side. The perfect crystal's cell has 128 sites, and meshes that are about as dense. A learned potential proposed the defect's forms and the hops between them, some of several atoms at once, from 4.5 Å into the Mo, where heights are negative, to 1.0 Å beyond the interface. The guest wasn't tried on the sites of the TiN or inside that, where it may lie lower. An optimiser of ours then relaxed on r²SCAN's forces the forms that might be lowest, and the forms and saddles of the lowest routes, aiming at 0.03 eV/Å, on 4 k-points and with a Gaussian smearing of 0.25 eV. Those runs had no spin. For some lesser hop it found only a path that stays under the route's top, and no saddle. Hops in which atoms pass from site to site in a ring round the cell were left out. Each relaxed hop was traced from end to end, in steps that move no atom by more than about 1 Å, so a short one may have no points but its ends and its top. No frequencies were calculated. Each energy is a single point on 24 k-points, with a search for lower electronic states, extrapolated from a smearing of 0.15 eV. There the program solves a few k-points and interpolates to the rest, and the search's trials take a coarser mesh. The other methods are such single points on r²SCAN's deciding structures, on 24 k-points, scaled to their own volume of Mo: PBEsol (480 eV, lengths × 0.9932) and RPBE (480 eV, lengths × 1.008). Lengths, charges and moments are r²SCAN's. A route is a chain of hops that carries Pt on without end, at least partly along the named direction, and its migration barrier is its highest point over that defect's lowest form. A guest and its vacancy or extra atom travel together, within about half the cell's width, so routes on which they part are left out. Each activation energy counts from the lowest state in its own cell, so where the interface binds the mover it can have a higher one than the crystal and still carry more. An activation energy adds the cost of forming that defect from the lowest state of Pt in the same cell, with the host's atoms taken from or given to the perfect crystal.", "known_errors": "In random cases without a gap, a second search, twice as hard and on another potential, changed the easiest direction's value by 0.03 eV on average (2% of the mean value), and by over 0.1 eV in 4 of 32, and the other direction's by 0.02 eV on average (1% of the mean value), and by over 0.1 eV in 3 of 32. In tests, mostly of metals' grain boundaries, a new search in a cell of about twice the area changed the easiest direction's value by 0.15 eV on average (8% of the mean value), and by over 0.1 eV in 7 of 12, and the other direction's by 0.13 eV on average (6% of the mean value), and by over 0.1 eV in 3 of 11. One ordered boundary or interface at 0 K isn't a real one, which is more disordered and has many routes.", "lab_check": "This sort missed its lab check, of activation energies along wires' interfaces. Differences between liners or caps were off by 0.39 eV, or 128% of their measured size. Real liners and caps are often amorphous, and ours are crystals.", "clean_interface": {"method": "r²SCAN", "surface_cells_of_wire_and_partner": [14, 13], "angle_between_their_shortest_lattice_vectors_deg": 0.8, "wire_strain_percent": 0, "partner_principal_strains_percent": [0.2, -2.7], "wire_thickness_A": 13.5, "partner_thickness_A": 9.7, "wire_atoms_in_a_full_layer": 14, "wire_atoms_added_at_the_interface": 0, "wires_outer_layers": [{"atoms": 14, "spacing_from_the_partners_first_layer_A": 2.35}], "pairs_across_the_interface": {"Mo-N": {"shortest_A": 3.59}, "Mo-Ti": {"shortest_A": 2.71, "within_3.77_A": {"pairs_per_nm2": 51.9, "mean_A": 3.07}}}, "work_of_separation_J_m2": 5.09, "work_of_parting_one_layer_within_the_wire_J_m2": 6.05, "found_by": "learned potentials' searches over translations and the number of the wire's atoms, with the lowest forms relaxed in r²SCAN. The orientation and termination were chosen, and the interface was kept sharp."}, "in_the_perfect_crystal": [{"defect": "Pt on a site", "searched": {"PET-MAD": {"starts": 5, "forms": 1}, "r²SCAN": {"forms": 1}}, "forms": [{"form": "A", "Pt": {"neighbours_A": {"Mo": [2.78, 2.78, 2.78, 2.78, 2.78, 2.78, 2.79, 2.79, 3.1, 3.1, 3.1, 3.1, 3.1, 3.1]}, "next_atom_beyond_those_A": 4.46, "Voronoi_volume_A3": 16.1, "from_the_nearest_Mo_site_A": 0.0, "Bader_charge_e": -1.36}, "over_the_lowest_form_eV": {"r²SCAN": 0.0}}], "lowest_form_over_the_lowest_state_of_Pt_here_eV": {"r²SCAN": 0.0, "PBEsol": 0.0, "RPBE": 0.0}}, {"defect": "Pt in place of Mo, with one Mo vacancy", "searched": {"PET-MAD": {"starts": 25, "forms": 5, "paths": 10}, "r²SCAN": {"forms": 3, "paths": 3}}, "forms": [{"form": "A", "Pt": {"neighbours_A": {"Mo": [2.73, 2.73, 2.73, 2.8, 2.8, 2.8, 2.85, 3.01, 3.01, 3.01, 3.19, 3.19, 3.19]}, "next_atom_beyond_those_A": 4.34, "Voronoi_volume_A3": 17.5, "from_the_nearest_Mo_site_A": 0.13, "Bader_charge_e": -1.3}, "emptiest_Mo_site_before_it_was_emptied": {"neighbours_A": {"Mo": [2.73, 2.73, 2.73, 2.73, 2.73, 2.73, 2.73, 2.73, 3.15, 3.15, 3.15, 3.15, 3.15, 3.15]}, "next_atom_beyond_those_A": 4.46, "Voronoi_volume_A3": 15.6}, "nearest_atom_to_that_site_now_A": 2.6, "Pt_to_that_A": 2.6, "over_the_lowest_form_eV": {"r²SCAN": 0.0}}, {"form": "B", "Pt": {"neighbours_A": {"Mo": [2.75, 2.75, 2.75, 2.75, 2.8, 2.8, 2.8, 2.8, 3.09, 3.09, 3.1, 3.1, 3.16]}, "next_atom_beyond_those_A": 4.4, "Voronoi_volume_A3": 16.4, "from_the_nearest_Mo_site_A": 0.04, "Bader_charge_e": -1.41}, "emptiest_Mo_site_before_it_was_emptied": {"neighbours_A": {"Mo": [2.73, 2.73, 2.73, 2.73, 2.73, 2.73, 2.73, 2.73, 3.15, 3.15, 3.15, 3.15, 3.15, 3.15]}, "next_atom_beyond_those_A": 4.46, "Voronoi_volume_A3": 15.6}, "nearest_atom_to_that_site_now_A": 2.71, "Pt_to_that_A": 3.11, "over_the_lowest_form_eV": {"r²SCAN": 0.5}}], "lowest_form_over_the_lowest_state_of_Pt_here_eV": {"r²SCAN": 2.43, "PBEsol": 2.38, "RPBE": 2.18}, "main_hops": [{"hop": 1, "between_forms": ["A", "A"], "atoms_that_move_A": [["Pt", 2.48]], "Pt_at_the_top": {"neighbours_A": {"Mo": [2.68, 2.68, 2.68, 2.68, 2.68, 2.68]}, "next_atom_beyond_those_A": 3.35, "Voronoi_volume_A3": 19.3, "Bader_charge_e": -1.11}, "top_over_its_two_ends_eV": {"r²SCAN": [0.9, 0.9]}, "top_over_the_lowest_form_eV": {"r²SCAN": 0.9}}, {"hop": 2, "between_forms": ["A", "B"], "atoms_that_move_A": [["Mo", 2.66]], "Mo_at_the_top": {"neighbours_A": {"Mo": [2.64, 2.64, 2.66, 2.66, 2.72], "Pt": [2.67]}, "next_atom_beyond_those_A": 3.26, "Voronoi_volume_A3": 19.2, "Bader_charge_e": 0.26}, "top_over_its_two_ends_eV": {"r²SCAN": [1.42, 0.91]}, "top_over_the_lowest_form_eV": {"r²SCAN": 1.42}}], "lowest_route_in_any_direction": {"hops_in_a_repeat": 5, "repeat_A": 2.74, "highest_hop": 2, "migration_barrier_eV": {"r²SCAN": 1.42, "PBEsol": 1.29, "RPBE": 1.25}}}, {"defect": "Pt as an interstitial, or on a site beside an interstitial Mo atom", "not_calculated": "The learned potential put this defect's forms, and any routes that it found, over 1 eV above another's."}], "at_the_interface": [{"defect": "Pt on a site", "searched": {"PET-MAD": {"starts": 44, "forms": 28}, "r²SCAN": {"forms": 7}}, "forms": [{"form": "A", "Pt": {"height_A": -1.05, "neighbours_A": {"Ti": [2.64, 2.88, 2.91], "Mo": [2.76, 2.8, 2.81, 2.81, 2.84, 2.86, 3.03, 3.1, 3.17, 3.21]}, "next_atom_beyond_those_A": 3.7, "Voronoi_volume_A3": 16.5, "from_the_nearest_Mo_site_A": 0.14, "Bader_charge_e": -1.68}, "over_the_lowest_form_eV": {"r²SCAN": 0.0}}, {"form": "B", "Pt": {"height_A": -1.05, "neighbours_A": {"Ti": [2.66, 2.81, 3.02], "Mo": [2.78, 2.8, 2.8, 2.81, 2.84, 2.87, 3.05, 3.12, 3.15, 3.22]}, "next_atom_beyond_those_A": 3.64, "Voronoi_volume_A3": 16.6, "from_the_nearest_Mo_site_A": 0.14, "Bader_charge_e": -1.67}, "over_the_lowest_form_eV": {"r²SCAN": 0.03}}, {"form": "C", "Pt": {"height_A": -1.11, "neighbours_A": {"Ti": [2.65, 2.93, 3.05], "Mo": [2.74, 2.76, 2.78, 2.79, 2.83, 2.85, 3.1, 3.14, 3.15, 3.18], "N": [3.48]}, "next_atom_beyond_those_A": 3.87, "Voronoi_volume_A3": 16.6, "from_the_nearest_Mo_site_A": 0.11, "Bader_charge_e": -1.62}, "over_the_lowest_form_eV": {"r²SCAN": 0.03}}], "lowest_form_over_the_lowest_state_of_Pt_here_eV": {"r²SCAN": 0.0, "PBEsol": 0.0, "RPBE": 0.0}}, {"defect": "Pt in place of Mo, with one Mo vacancy", "searched": {"PET-MAD": {"starts": 312, "forms": 281, "paths": 504}, "r²SCAN": {"forms": 30, "paths": 16, "further_tops_looked_at": 17}}, "forms": [{"form": "A", "Pt": {"height_A": -1.09, "neighbours_A": {"Ti": [2.61, 2.75, 3.24], "Mo": [2.77, 2.78, 2.8, 2.81, 2.84, 3.1, 3.12, 3.13, 3.22]}, "next_atom_beyond_those_A": 3.55, "Voronoi_volume_A3": 17.7, "from_the_nearest_Mo_site_A": 0.09, "Bader_charge_e": -1.63}, "emptiest_Mo_site_before_it_was_emptied": {"height_A": -1.21, "neighbours_A": {"Mo": [2.68, 2.68, 2.69, 2.71, 2.74, 2.75, 3.12, 3.14, 3.19, 3.22], "Ti": [2.73, 3.05, 3.12]}, "next_atom_beyond_those_A": 3.61, "Voronoi_volume_A3": 16.2}, "nearest_atom_to_that_site_now_A": 2.59, "Pt_to_that_A": 2.74, "over_the_lowest_form_eV": {"r²SCAN": 0.0}}, {"form": "B", "Pt": {"height_A": -1.08, "neighbours_A": {"Ti": [2.63, 2.7], "Mo": [2.78, 2.8, 2.81, 2.83, 2.84, 3.1, 3.12, 3.16, 3.24]}, "next_atom_beyond_those_A": 3.38, "Voronoi_volume_A3": 17.8, "from_the_nearest_Mo_site_A": 0.11, "Bader_charge_e": -1.62}, "emptiest_Mo_site_before_it_was_emptied": {"height_A": -1.2, "neighbours_A": {"Mo": [2.66, 2.69, 2.71, 2.71, 2.73, 2.75, 3.13, 3.14, 3.15, 3.22], "Ti": [2.72, 3.0, 3.15]}, "next_atom_beyond_those_A": 3.6, "Voronoi_volume_A3": 16.1}, "nearest_atom_to_that_site_now_A": 2.55, "Pt_to_that_A": 2.7, "over_the_lowest_form_eV": {"r²SCAN": 0.01}}, {"form": "C", "Pt": {"height_A": -1.08, "neighbours_A": {"Ti": [2.62, 2.86, 3.15], "Mo": [2.7, 2.76, 2.84, 2.85, 2.87, 3.05, 3.09, 3.26, 3.3]}, "next_atom_beyond_those_A": 3.48, "Voronoi_volume_A3": 18.4, "from_the_nearest_Mo_site_A": 0.23, "Bader_charge_e": -1.6}, "emptiest_Mo_site_before_it_was_emptied": {"height_A": -1.2, "neighbours_A": {"Mo": [2.66, 2.69, 2.71, 2.71, 2.73, 2.75, 3.13, 3.14, 3.15, 3.22], "Ti": [2.72, 3.0, 3.15]}, "next_atom_beyond_those_A": 3.6, "Voronoi_volume_A3": 16.1}, "nearest_atom_to_that_site_now_A": 2.51, "Pt_to_that_A": 2.51, "over_the_lowest_form_eV": {"r²SCAN": 0.02}}, {"form": "D", "Pt": {"height_A": -1.08, "neighbours_A": {"Ti": [2.67, 2.68, 3.24], "Mo": [2.78, 2.79, 2.8, 2.82, 2.87, 3.08, 3.09, 3.21, 3.25]}, "next_atom_beyond_those_A": 3.47, "Voronoi_volume_A3": 17.9, "from_the_nearest_Mo_site_A": 0.16, "Bader_charge_e": -1.6}, "emptiest_Mo_site_before_it_was_emptied": {"height_A": -1.18, "neighbours_A": {"Mo": [2.67, 2.71, 2.72, 2.72, 2.74, 2.76, 3.12, 3.13, 3.16, 3.19], "Ti": [2.71, 2.9, 3.24]}, "next_atom_beyond_those_A": 3.59, "Voronoi_volume_A3": 16.1}, "nearest_atom_to_that_site_now_A": 2.54, "Pt_to_that_A": 2.63, "over_the_lowest_form_eV": {"r²SCAN": 0.08}}, {"form": "E", "Pt": {"height_A": -1.09, "neighbours_A": {"Ti": [2.59, 2.85, 3.22], "Mo": [2.78, 2.78, 2.79, 2.8, 2.83, 3.02, 3.05, 3.05, 3.21]}, "next_atom_beyond_those_A": 3.49, "Voronoi_volume_A3": 17.9, "from_the_nearest_Mo_site_A": 0.12, "Bader_charge_e": -1.62}, "emptiest_Mo_site_before_it_was_emptied": {"height_A": -1.19, "neighbours_A": {"Mo": [2.68, 2.7, 2.72, 2.73, 2.74, 2.76, 3.12, 3.15, 3.2, 3.22], "Ti": [2.74, 2.94, 3.27]}, "next_atom_beyond_those_A": 3.61, "Voronoi_volume_A3": 16.4}, "nearest_atom_to_that_site_now_A": 2.45, "Pt_to_that_A": 2.67, "over_the_lowest_form_eV": {"r²SCAN": 0.19}}, {"form": "F", "Pt": {"height_A": -1.13, "neighbours_A": {"Ti": [2.59, 2.94, 3.06], "Mo": [2.73, 2.74, 2.77, 2.79, 2.8, 3.11, 3.11, 3.14, 3.16]}, "next_atom_beyond_those_A": 3.47, "Voronoi_volume_A3": 17.6, "from_the_nearest_Mo_site_A": 0.09, "Bader_charge_e": -1.6}, "emptiest_Mo_site_before_it_was_emptied": {"height_A": -1.17, "neighbours_A": {"Mo": [2.71, 2.72, 2.72, 2.74, 2.75, 2.78], "Ti": [2.79, 2.84]}, "next_atom_beyond_those_A": 3.14, "Voronoi_volume_A3": 16.5}, "nearest_atom_to_that_site_now_A": 2.63, "Pt_to_that_A": 2.78, "over_the_lowest_form_eV": {"r²SCAN": 0.29}}, {"form": "G", "Pt": {"height_A": -1.14, "neighbours_A": {"Ti": [2.67, 2.93, 3.08], "Mo": [2.73, 2.74, 2.76, 2.76, 2.8, 2.8, 3.08, 3.1, 3.21]}, "next_atom_beyond_those_A": 3.5, "Voronoi_volume_A3": 16.7, "from_the_nearest_Mo_site_A": 0.09, "Bader_charge_e": -1.7}, "emptiest_Mo_site_before_it_was_emptied": {"height_A": -3.43, "neighbours_A": {"Mo": [2.7, 2.71, 2.72, 2.72, 2.73, 2.73, 2.74, 2.78, 3.13, 3.13, 3.14, 3.15, 3.16, 3.16]}, "next_atom_beyond_those_A": 4.43, "Voronoi_volume_A3": 15.6}, "nearest_atom_to_that_site_now_A": 2.68, "Pt_to_that_A": 3.22, "over_the_lowest_form_eV": {"r²SCAN": 0.57}}], "lowest_form_over_the_lowest_state_of_Pt_here_eV": {"r²SCAN": 2.39, "PBEsol": 2.41, "RPBE": 2.15}, "main_hops": [{"hop": 1, "between_forms": ["D", "E"], "atoms_that_move_A": [["Pt", 2.58]], "Pt_at_the_top": {"height_A": -1.04, "neighbours_A": {"Ti": [2.48, 2.98], "Mo": [2.65, 2.7, 2.76, 2.81, 3.1]}, "next_atom_beyond_those_A": 3.28, "Voronoi_volume_A3": 19.5, "Bader_charge_e": -1.45}, "top_over_its_two_ends_eV": {"r²SCAN": [0.95, 0.85]}, "top_over_the_lowest_form_eV": {"r²SCAN": 1.03}}, {"hop": 2, "between_forms": ["one that isn't listed", "F"], "atoms_that_move_A": [["Mo", 2.59]], "Mo_at_the_top": {"height_A": -1.16, "neighbours_A": {"Mo": [2.62, 2.65, 2.76], "Ti": [2.75, 2.75], "Pt": [2.77]}, "next_atom_beyond_those_A": 3.24, "Voronoi_volume_A3": 19.6, "Bader_charge_e": -0.23}, "top_over_the_lowest_form_eV": {"r²SCAN": 1.33}}, {"hop": 3, "between_forms": ["one that isn't listed", "one that isn't listed"], "atoms_that_move_A": [["Mo", 2.59]], "Mo_at_the_top": {"height_A": -1.91, "neighbours_A": {"Mo": [2.59, 2.66, 2.69, 2.75, 2.82, 3.1, 3.15], "Pt": [2.7], "Ti": [3.2]}, "next_atom_beyond_those_A": 3.54, "Voronoi_volume_A3": 19.3, "Bader_charge_e": 0.12}, "top_over_the_lowest_form_eV": {"r²SCAN": 1.38}}, {"hop": 4, "between_forms": ["D", "one that isn't listed"], "atoms_that_move_A": [["Mo", 2.66]], "Mo_at_the_top": {"height_A": -1.9, "neighbours_A": {"Mo": [2.62, 2.62, 2.72, 2.74, 2.75, 3.06, 3.06], "Pt": [2.72], "Ti": [3.13]}, "next_atom_beyond_those_A": 3.66, "Voronoi_volume_A3": 19.0, "Bader_charge_e": 0.09}, "top_over_the_lowest_form_eV": {"r²SCAN": 1.4}}, {"hop": 5, "between_forms": ["F", "G"], "atoms_that_move_A": [["Mo", 2.68]], "Mo_at_the_top": {"height_A": -2.48, "neighbours_A": {"Mo": [2.63, 2.63, 2.65, 2.7, 2.8], "Pt": [2.73]}, "next_atom_beyond_those_A": 3.16, "Voronoi_volume_A3": 19.3, "Bader_charge_e": 0.24}, "top_over_its_two_ends_eV": {"r²SCAN": [1.11, 0.84]}, "top_over_the_lowest_form_eV": {"r²SCAN": 1.41}}], "lowest_route_along_[-111]": {"hops_in_a_repeat": 16, "repeat_A": {"[-111]": 7.28, "[1-12]": 2.57}, "highest_hop": 5, "migration_barrier_eV": {"r²SCAN": 1.41, "PBEsol": 1.27, "RPBE": 1.26}}, "lowest_route_along_[1-12]": {"hops_in_a_repeat": 16, "repeat_A": {"[-111]": 7.28, "[1-12]": 2.57}, "highest_hop": 5, "migration_barrier_eV": {"r²SCAN": 1.41, "PBEsol": 1.27, "RPBE": 1.26}}}, {"defect": "Pt as an interstitial, or on a site beside an interstitial Mo atom", "searched": {"PET-MAD": {"starts": 335, "forms": 143, "paths": 850}, "r²SCAN": {"forms": 36, "paths": 14, "further_tops_looked_at": 19}}, "forms": [{"form": "A", "Pt": {"height_A": -0.44, "neighbours_A": {"Mo": [2.38, 2.39, 2.53, 2.58, 2.96], "Ti": [2.38, 2.4, 2.96, 3.07], "N": [3.0]}, "next_atom_beyond_those_A": 3.62, "Voronoi_volume_A3": 13.4, "from_the_nearest_Mo_site_A": 1.75, "Bader_charge_e": -1.84}, "over_the_lowest_form_eV": {"r²SCAN": 0.0}}, {"form": "B", "Pt": {"height_A": -0.44, "neighbours_A": {"Mo": [2.37, 2.41, 2.49, 2.61], "Ti": [2.37, 2.42]}, "next_atom_beyond_those_A": 2.94, "Voronoi_volume_A3": 13.5, "from_the_nearest_Mo_site_A": 1.62, "Bader_charge_e": -1.83}, "over_the_lowest_form_eV": {"r²SCAN": 0.04}}, {"form": "C", "Pt": {"height_A": -0.44, "neighbours_A": {"Mo": [2.37, 2.39, 2.54, 2.58, 2.96], "Ti": [2.39, 2.39, 2.99, 3.03], "N": [3.01]}, "next_atom_beyond_those_A": 3.61, "Voronoi_volume_A3": 13.4, "from_the_nearest_Mo_site_A": 1.63, "Bader_charge_e": -1.84}, "over_the_lowest_form_eV": {"r²SCAN": 0.05}}, {"form": "D", "Pt": {"height_A": -0.46, "neighbours_A": {"Mo": [2.36, 2.43, 2.46, 2.64], "Ti": [2.36, 2.44]}, "next_atom_beyond_those_A": 2.94, "Voronoi_volume_A3": 13.6, "from_the_nearest_Mo_site_A": 1.51, "Bader_charge_e": -1.81}, "host_atoms_well_off_their_sites": 1, "over_the_lowest_form_eV": {"r²SCAN": 0.18}}, {"form": "E", "Pt": {"height_A": -0.93, "neighbours_A": {"Mo": [2.36, 2.41, 2.68, 2.75, 2.82, 2.95], "Ti": [2.58, 2.91, 2.92]}, "next_atom_beyond_those_A": 3.34, "Voronoi_volume_A3": 15.3, "from_the_nearest_Mo_site_A": 0.98, "Bader_charge_e": -1.63}, "Mo_atom_farthest_off_a_site": {"height_A": -1.04, "neighbours_A": {"Mo": [2.25, 2.51, 2.66], "Pt": [2.36], "Ti": [2.65]}, "next_atom_beyond_those_A": 2.88, "Voronoi_volume_A3": 14.8, "from_the_nearest_Mo_site_A": 1.38}, "Pt_to_that_A": 2.36, "host_atoms_well_off_their_sites": 2, "over_the_lowest_form_eV": {"r²SCAN": 0.42}}], "lowest_form_over_the_lowest_state_of_Pt_here_eV": {"r²SCAN": 4.07, "PBEsol": 4.18, "RPBE": 3.85}, "main_hops": [{"hop": 1, "between_forms": ["B", "one that isn't listed"], "atoms_that_move_A": [["Pt", 2.76], ["Mo", 1.34]], "Pt_at_the_top": {"height_A": -0.57, "neighbours_A": {"Mo": [2.33, 2.49, 2.5, 2.57, 2.89], "Ti": [2.35, 2.67, 2.79]}, "next_atom_beyond_those_A": 3.05, "Voronoi_volume_A3": 14.1, "Bader_charge_e": -1.73}, "top_over_the_lowest_form_eV": {"r²SCAN": 1.18}}, {"hop": 2, "between_forms": ["E", "D"], "atoms_that_move_A": [["Pt", 1.96], ["Mo", 1.88], ["Mo", 0.98]], "Pt_at_the_top": {"height_A": -0.68, "neighbours_A": {"Mo": [2.42, 2.49, 2.71, 2.84, 2.87, 2.9], "Ti": [2.52, 2.56, 2.74], "N": [3.1]}, "next_atom_beyond_those_A": 3.44, "Voronoi_volume_A3": 15.1, "Bader_charge_e": -1.69}, "top_over_its_two_ends_eV": {"r²SCAN": [0.78, 1.02]}, "top_over_the_lowest_form_eV": {"r²SCAN": 1.2}}], "lowest_route_along_[-111]": {"hops_in_a_repeat": 8, "repeat_A": {"[-111]": 7.28, "[1-12]": 2.57}, "highest_hop": 2, "migration_barrier_eV": {"r²SCAN": 1.2, "PBEsol": 1.14, "RPBE": 1.11}}, "lowest_route_along_[1-12]": {"hops_in_a_repeat": 8, "repeat_A": {"[-111]": 7.28, "[1-12]": 2.57}, "highest_hop": 2, "migration_barrier_eV": {"r²SCAN": 1.2, "PBEsol": 1.14, "RPBE": 1.11}}}], "result": {"in the perfect crystal": {"carried_in_r²SCAN_by": "Pt in place of Mo, with one Mo vacancy", "activation_energy_eV": {"r²SCAN": 3.85, "PBEsol": 3.67, "RPBE": 3.43}}, "along [-111]": {"carried_in_r²SCAN_by": "Pt in place of Mo, with one Mo vacancy", "activation_energy_eV": {"r²SCAN": 3.79, "PBEsol": 3.67, "RPBE": 3.41}}, "along [1-12]": {"carried_in_r²SCAN_by": "Pt in place of Mo, with one Mo vacancy", "activation_energy_eV": {"r²SCAN": 3.79, "PBEsol": 3.67, "RPBE": 3.41}}, "segregation_energy_eV_negative_if_bound": {"r²SCAN": -1.01, "PBEsol": -0.98, "RPBE": -0.95}, "easiest_top_over_the_lowest_state_in_the_perfect_crystal_eV": {"r²SCAN": 2.78, "PBEsol": 2.7, "RPBE": 2.46}, "easiest_direction_less_the_perfect_crystal_eV": {"r²SCAN": -0.06, "PBEsol": 0.0, "RPBE": -0.02}, "agreement": "In r²SCAN the activation energy is lower along the interface. In PBEsol and RPBE the difference is within 0.05 eV of zero. They span 0.06 eV, or 100% of the largest.", "with_the_segregation_energy_counted": {"about": "That difference plus the segregation energy is the change in the activation energy of the flux of Pt, while it's dilute and in equilibrium with the perfect crystal. A strongly bound one soon fills its sites, and then gains less.", "easiest_direction_less_the_perfect_crystal_eV": {"r²SCAN": -1.07, "PBEsol": -0.97, "RPBE": -0.97}, "agreement": "The methods agree on the sign. In r²SCAN, PBEsol and RPBE that flux has a lower activation energy along the interface. They span 0.10 eV, or 9% of the largest."}, "log10_rates": {"about": "The common logarithm of (kT/h) exp(−E/kT), per second, with that activation energy as E. The prefactor is assumed, and entropies and correlation are left out, so it may be off by a few powers of ten.", "at_100_C": {"easiest direction": {"r²SCAN": -38.3, "PBEsol": -36.7, "RPBE": -33.2, "spread": 5.1}, "perfect crystal": {"r²SCAN": -39.1, "PBEsol": -36.7, "RPBE": -33.4, "spread": 5.7}}, "at_400_C": {"easiest direction": {"r²SCAN": -15.2, "PBEsol": -14.3, "RPBE": -12.4, "spread": 2.8}, "perfect crystal": {"r²SCAN": -15.7, "PBEsol": -14.3, "RPBE": -12.5, "spread": 3.2}}}}, "structures": {"of": "Pt in place of Mo, with one Mo vacancy, at the interface, relaxed in r²SCAN", "cell_A": [[7.2762, 2.5725, 0.0], [-1.819, 12.8626, 0.0], [1.4082, 1.3979, 23.1221]], "interface_at_z_A": 11.56, "symbols": "N N N N N N N N N N N N N Ti Ti Ti Ti Ti Ti Ti Ti Ti Ti Ti Ti Ti Mo Mo Mo Mo Mo Mo Mo Mo Mo Mo Mo Mo Mo Mo Ti Ti Ti Ti Ti Ti Ti Ti Ti Ti Ti Ti Ti N N N N N N N N N N N N N Ti Ti Ti Ti Ti Ti Ti Ti Ti Ti Ti Ti Ti N N N N N N N N N N N N N Ti Ti Ti Ti Ti Ti Ti Ti Ti Ti Ti Ti Ti Mo Mo Mo Mo Mo Mo Mo Mo Mo Mo Mo Mo Mo Mo Mo Mo Mo Mo Mo Mo Mo Mo Mo Mo Mo Mo Mo Mo Mo Mo Mo Mo Mo Mo Mo Mo Mo Mo Mo Mo Mo Mo Mo Mo Mo Mo Mo Mo Mo Mo Mo Mo Mo Mo Mo Mo Mo Mo Mo Mo Mo Mo Mo Mo Mo Mo Mo Mo Pt", "lowest_form_A": [[0.02, 13.75, 18.85], [1.5, 11.16, 18.86], [6.19, 3.46, 18.85], [5.85, 13.73, 18.86], [7.36, 11.15, 18.87], [1.68, 6.02, 18.86], [2.94, 13.74, 18.85], [4.42, 11.15, 18.86], [5.99, 8.58, 18.86], [7.6, 6.03, 18.85], [3.03, 8.58, 18.87], [4.64, 6.02, 18.85], [3.26, 3.46, 18.85], [1.85, 2.61, 20.04], [1.47, 12.88, 20.05], [6.18, 5.19, 20.03], [5.85, 15.46, 20.05], [-0.0, 10.3, 20.05], [1.55, 7.74, 20.03], [4.77, 2.6, 20.05], [4.37, 12.88, 20.05], [5.86, 10.31, 20.04], [7.5, 7.76, 20.02], [2.92, 10.3, 20.05], [4.52, 7.74, 20.02], [3.21, 5.19, 20.02], [-0.44, 14.19, 22.39], [3.23, 3.9, 22.43], [2.43, 6.52, 22.39], [1.53, 9.12, 22.4], [0.56, 11.66, 22.37], [5.93, 3.9, 22.41], [5.13, 6.5, 22.4], [4.26, 9.12, 22.4], [3.32, 11.68, 22.38], [2.31, 14.2, 22.38], [7.82, 6.48, 22.42], [6.98, 9.1, 22.39], [6.07, 11.69, 22.39], [5.07, 14.22, 22.37], [4.39, 12.9, 12.78], [6.0, 10.32, 12.76], [1.4, 12.89, 12.71], [2.99, 10.32, 12.61], [4.66, 7.74, 12.71], [6.18, 5.18, 12.72], [0.04, 10.31, 12.75], [1.68, 7.74, 12.76], [3.27, 5.18, 12.72], [4.7, 2.59, 12.72], [0.34, 5.18, 12.73], [1.8, 2.6, 12.72], [5.79, 15.46, 12.74], [2.94, 12.03, 13.85], [4.52, 9.49, 13.87], [0.01, 12.03, 13.93], [1.59, 9.48, 13.9], [3.18, 6.91, 13.9], [4.7, 4.32, 13.92], [5.9, 12.03, 13.94], [0.22, 6.9, 13.92], [1.77, 4.33, 13.92], [3.25, 1.74, 13.92], [6.11, 6.91, 13.9], [7.61, 4.32, 13.93], [4.36, 14.6, 13.94], [2.91, 13.74, 15.12], [4.44, 11.18, 15.1], [-0.02, 13.75, 15.13], [1.53, 11.18, 15.1], [3.09, 8.62, 15.11], [4.64, 6.05, 15.12], [5.85, 13.74, 15.14], [0.14, 8.61, 15.13], [1.7, 6.05, 15.13], [3.22, 3.46, 15.12], [6.03, 8.62, 15.12], [7.57, 6.04, 15.13], [6.15, 3.46, 15.13], [1.48, 12.88, 16.39], [3.01, 10.31, 16.38], [5.83, 15.46, 16.39], [0.07, 10.32, 16.39], [1.63, 7.75, 16.38], [3.2, 5.17, 16.38], [4.41, 12.88, 16.39], [5.95, 10.32, 16.38], [7.53, 7.75, 16.38], [1.79, 2.6, 16.38], [4.58, 7.75, 16.37], [6.13, 5.18, 16.38], [4.72, 2.6, 16.39], [1.47, 14.6, 17.65], [2.98, 12.02, 17.64], [7.63, 4.32, 17.65], [0.05, 12.02, 17.65], [1.56, 9.44, 17.64], [3.12, 6.88, 17.64], [4.4, 14.6, 17.65], [5.9, 12.01, 17.65], [7.45, 9.44, 17.64], [1.75, 4.31, 17.64], [4.5, 9.44, 17.64], [6.07, 6.88, 17.64], [4.69, 4.32, 17.65], [4.6, 14.1, 1.48], [0.96, 1.24, 1.5], [0.06, 3.82, 1.53], [6.44, 8.96, 1.5], [5.52, 11.54, 1.47], [1.87, 14.1, 1.49], [2.78, 3.82, 1.53], [1.9, 6.39, 1.52], [0.98, 8.97, 1.48], [0.05, 11.54, 1.47], [5.5, 3.81, 1.51], [4.61, 6.39, 1.53], [3.71, 8.97, 1.49], [2.78, 11.54, 1.47], [3.7, 12.82, 3.72], [5.52, 15.39, 3.72], [6.43, 5.1, 3.74], [5.51, 7.67, 3.73], [4.61, 10.24, 3.72], [0.97, 12.81, 3.72], [1.88, 2.52, 3.74], [0.97, 5.1, 3.74], [0.06, 7.67, 3.72], [-0.85, 10.25, 3.72], [4.61, 2.52, 3.74], [3.7, 5.1, 3.74], [2.78, 7.68, 3.73], [1.88, 10.25, 3.72], [2.79, 11.52, 5.96], [4.61, 14.09, 5.97], [5.52, 3.81, 5.98], [4.61, 6.38, 5.98], [3.7, 8.96, 5.96], [0.07, 11.52, 5.97], [0.98, 1.22, 5.98], [0.06, 3.81, 5.98], [6.42, 8.97, 5.97], [5.52, 11.53, 5.94], [1.89, 14.1, 5.97], [2.79, 3.81, 5.98], [1.88, 6.38, 5.96], [0.98, 8.96, 5.97], [1.91, 10.23, 8.23], [3.73, 12.81, 8.18], [4.63, 2.51, 8.22], [3.7, 5.08, 8.2], [2.75, 7.66, 8.17], [-0.84, 10.24, 8.17], [5.55, 15.38, 8.2], [6.43, 5.09, 8.2], [5.49, 7.67, 8.19], [4.58, 10.25, 8.17], [1.03, 12.79, 8.21], [1.9, 2.51, 8.2], [0.96, 5.09, 8.2], [0.03, 7.67, 8.17], [0.79, 8.94, 10.38], [1.99, 14.09, 10.38], [2.78, 3.8, 10.41], [1.85, 6.39, 10.39], [5.42, 11.51, 10.38], [4.71, 14.11, 10.4], [5.56, 3.81, 10.42], [4.56, 6.31, 10.37], [0.17, 11.56, 10.38], [1.04, 1.24, 10.41], [7.31, 6.38, 10.4], [6.39, 8.93, 10.38], [3.62, 8.96, 10.48]], "top_of_the_easiest_route_A": [[0.02, 13.75, 18.85], [1.5, 11.16, 18.86], [6.19, 3.46, 18.85], [5.85, 13.73, 18.86], [7.36, 11.15, 18.87], [1.68, 6.02, 18.86], [2.94, 13.74, 18.85], [4.42, 11.15, 18.86], [5.99, 8.58, 18.86], [7.6, 6.03, 18.85], [3.03, 8.58, 18.87], [4.64, 6.02, 18.85], [3.26, 3.46, 18.85], [1.85, 2.61, 20.04], [1.47, 12.88, 20.05], [6.18, 5.19, 20.03], [5.85, 15.46, 20.05], [-0.0, 10.3, 20.05], [1.55, 7.74, 20.03], [4.77, 2.6, 20.05], [4.37, 12.88, 20.05], [5.86, 10.31, 20.04], [7.5, 7.76, 20.02], [2.92, 10.3, 20.05], [4.52, 7.74, 20.02], [3.21, 5.19, 20.02], [-0.44, 14.19, 22.39], [3.23, 3.9, 22.43], [2.43, 6.52, 22.39], [1.53, 9.12, 22.4], [0.56, 11.66, 22.37], [5.93, 3.9, 22.41], [5.13, 6.5, 22.4], [4.26, 9.12, 22.4], [3.32, 11.68, 22.38], [2.31, 14.2, 22.38], [7.82, 6.48, 22.42], [6.98, 9.1, 22.39], [6.07, 11.69, 22.39], [5.07, 14.22, 22.37], [4.37, 12.88, 12.76], [6.0, 10.33, 12.78], [1.41, 12.88, 12.71], [2.98, 10.3, 12.7], [4.64, 7.75, 12.68], [6.17, 5.18, 12.71], [0.02, 10.3, 12.76], [1.64, 7.74, 12.76], [3.26, 5.19, 12.72], [4.69, 2.6, 12.71], [0.33, 5.17, 12.72], [1.8, 2.6, 12.72], [5.78, 15.46, 12.72], [2.93, 12.01, 13.9], [4.51, 9.48, 13.86], [0.0, 12.03, 13.93], [1.56, 9.47, 13.92], [3.16, 6.92, 13.89], [4.69, 4.33, 13.91], [5.88, 12.04, 13.95], [0.2, 6.9, 13.93], [1.76, 4.34, 13.91], [3.25, 1.74, 13.92], [6.09, 6.92, 13.89], [7.6, 4.32, 13.92], [4.35, 14.6, 13.93], [2.9, 13.74, 15.12], [4.44, 11.17, 15.12], [-0.02, 13.75, 15.12], [1.51, 11.18, 15.12], [3.08, 8.62, 15.11], [4.63, 6.05, 15.11], [5.84, 13.75, 15.14], [0.12, 8.61, 15.14], [1.69, 6.05, 15.13], [3.21, 3.47, 15.12], [6.01, 8.62, 15.11], [7.56, 6.04, 15.12], [6.14, 3.46, 15.11], [1.47, 12.89, 16.39], [3.0, 10.31, 16.39], [5.82, 15.46, 16.39], [0.06, 10.32, 16.4], [1.63, 7.74, 16.39], [3.19, 5.17, 16.38], [4.4, 12.88, 16.39], [5.95, 10.31, 16.39], [7.52, 7.74, 16.38], [1.78, 2.6, 16.38], [4.57, 7.74, 16.37], [6.13, 5.17, 16.37], [4.71, 2.6, 16.38], [1.47, 14.6, 17.65], [2.97, 12.02, 17.65], [7.63, 4.32, 17.65], [0.05, 12.02, 17.65], [1.56, 9.44, 17.65], [3.12, 6.88, 17.64], [4.39, 14.6, 17.65], [5.9, 12.01, 17.65], [7.44, 9.44, 17.64], [1.75, 4.31, 17.64], [4.5, 9.44, 17.64], [6.07, 6.88, 17.64], [4.69, 4.32, 17.65], [4.61, 14.11, 1.49], [0.97, 1.24, 1.5], [0.07, 3.83, 1.53], [6.46, 8.97, 1.5], [5.53, 11.55, 1.48], [1.88, 14.11, 1.49], [2.79, 3.82, 1.52], [1.91, 6.4, 1.51], [0.99, 8.98, 1.49], [0.06, 11.54, 1.48], [5.51, 3.82, 1.51], [4.62, 6.4, 1.53], [3.72, 8.98, 1.49], [2.8, 11.55, 1.48], [3.71, 12.82, 3.72], [5.54, 15.39, 3.73], [6.45, 5.1, 3.73], [5.53, 7.69, 3.73], [4.63, 10.26, 3.72], [0.99, 12.82, 3.73], [1.9, 2.53, 3.73], [0.98, 5.12, 3.74], [0.08, 7.68, 3.72], [-0.83, 10.25, 3.72], [4.63, 2.53, 3.73], [3.72, 5.11, 3.73], [2.81, 7.69, 3.73], [1.9, 10.26, 3.72], [2.85, 11.53, 5.98], [4.65, 14.11, 5.96], [5.55, 3.82, 5.97], [4.64, 6.39, 5.94], [3.73, 8.99, 5.98], [0.09, 11.54, 5.96], [1.01, 1.25, 5.97], [0.1, 3.82, 5.95], [6.43, 8.99, 5.99], [5.55, 11.53, 5.97], [1.91, 14.11, 5.97], [2.82, 3.83, 5.96], [1.91, 6.4, 5.96], [0.98, 8.96, 5.94], [1.92, 10.28, 8.14], [3.78, 12.82, 8.16], [4.66, 2.54, 8.2], [3.72, 5.11, 8.2], [2.83, 7.68, 8.13], [-0.8, 10.23, 8.19], [5.57, 15.4, 8.21], [6.46, 5.1, 8.19], [5.56, 7.63, 8.13], [4.33, 9.84, 9.08], [1.04, 12.84, 8.2], [1.91, 2.54, 8.19], [0.99, 5.11, 8.18], [0.11, 7.71, 8.19], [1.31, 9.08, 10.37], [1.96, 14.2, 10.38], [2.79, 3.84, 10.4], [1.88, 6.39, 10.38], [5.76, 11.64, 10.41], [4.7, 14.12, 10.4], [5.55, 3.84, 10.4], [4.57, 6.44, 10.33], [0.18, 11.58, 10.37], [1.03, 1.26, 10.41], [7.32, 6.39, 10.38], [6.47, 9.03, 10.38], [2.89, 11.65, 10.51]]}, "run_times": ["search for forms and paths on the learned potential PET-MAD, 31 runs (127 to 176 atoms): 2 to 3,586 s each on 8 vCPUs (AMD EPYC, Intel Xeon).", "search for forms and paths on the learned potential PET-MAD, 2 runs (174 to 176 atoms): 2,275 to 8,731 s each on 16 vCPUs (AMD EPYC).", "force constants on the learned potential PET-MAD, from which DFT's optimiser starts, 31 runs (174 to 176 atoms): 35 to 348 s each on 8 vCPUs (AMD EPYC, Intel Xeon).", "r²SCAN relaxations of forms, paths and saddles in the DFT code, 35 runs (174 to 176 atoms): 24 to 314 s each on one H100.", "r²SCAN single point, with a search for lower electronic states, in the DFT code, 28 runs (127 to 176 atoms): 40 to 73 s each on one H100.", "PBEsol stresses of the perfect crystal, for its lattice, in the DFT code (1 atoms): 5 s on 16 vCPUs (AMD EPYC).", "PBEsol single point, with a search for lower electronic states, in the DFT code, 13 runs (127 to 176 atoms): 28 to 39 s each on one H100.", "RPBE stresses of the perfect crystal, for its lattice, in the DFT code (1 atoms): 4 s on 16 vCPUs (AMD EPYC).", "RPBE single point, with a search for lower electronic states, in the DFT code, 13 runs (127 to 176 atoms): 19 to 41 s each on one H100.", "PBEsol single point, with a search for lower electronic states, in the DFT code (175 atoms): 27 s on one H200.", "RPBE single point, with a search for lower electronic states, in the DFT code (175 atoms): 27 s on one H200.", "r²SCAN relaxations of forms, paths and saddles in the DFT code, 7 runs (127 to 128 atoms): 286 to 1,535 s each on 16 vCPUs (AMD EPYC 9755, Intel Xeon 6975P-C, Intel Xeon Platinum 8259CL).", "r²SCAN single point, with a search for lower electronic states, in the DFT code (128 atoms): 310 s on 16 vCPUs (AMD EPYC).", "PBEsol single point, with a search for lower electronic states, in the DFT code (128 atoms): 217 s on 16 vCPUs (AMD EPYC).", "RPBE single point, with a search for lower electronic states, in the DFT code (128 atoms): 160 s on 16 vCPUs (AMD EPYC)."]}